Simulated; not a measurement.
{"formula": "Rh2SnAs", "space_group": "P2_1/c", "property": "Bader charges", "method": {"name": "r²SCAN, with Bader's analysis of the density", "program": "our DFT code", "known_error": "In our tests on over 100 crystals, our DFT code's and VASP's mean charges of an element differed by 0.01 e in the median, and by about 0.3 e at most, in perchlorates, where our DFT code's match a calculation with all the electrons."}, "notes": ["Sites are numbered by element in the order of the structure's list, and are given only where an element's atoms differ by 0.05 e or more.", "A Bader charge is not an oxidation state: in a salt it's usually smaller, and in an alloy it also counts how the atoms share the space.", "Our own script averages the atoms' charges, and gives any maximum of the density on a bond between two like atoms of a non-metal or metalloid to those atoms.", "Electrons between the atoms, as in an electride, count as an atom's unless the density has a maximum there.", "The values leave out spin–orbit coupling."], "structure": {"cell": {"a": 7.416, "b": 6.405, "c": 5.682, "beta": 90.16}, "sites": [["Rh", "4e", 0.1007, 0.2027, 0.4966], ["Rh", "4e", 0.3384, 0.7086, 0.0044], ["Sn", "4e", 0.3823, 0.1004, 0.2066], ["As", "4e", 0.1232, 0.5648, 0.3057]], "relaxed_in": "r²SCAN", "starting_structure": "a calculated one from the Alexandria database"}, "values": {"mean_charges_e": {"Rh": -0.38, "Sn": 0.7, "As": 0.07}, "charges_of_unlike_sites_e": {"Rh1": -0.28, "Rh2": -0.48}, "mean_basin_volumes_Å3": {"Rh": 17.0, "Sn": 17.9, "As": 15.6}}, "ground_state": {"method": "r²SCAN", "program": "our DFT code", "energy_above_hull_meV_per_atom": 0, "magnetic_order": "none"}, "run_times": {"this_property": ["Our DFT code, r²SCAN single point with Bader charges (16 atoms, 336 k-points): 40 s on 16 vCPUs (Intel Xeon)."]}}